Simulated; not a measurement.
{"property": "binding energies and charge levels of a defect pair", "host": "bulk 2H-WSe₂", "formula": "WSe2", "space_group": "P6_3/mmc", "defect": "P on a site of Se next to a vacancy of W", "symbol": "P_Se–v_W", "method": "The defects' values and the gaps are calculated by DFT, and not measured. The main ones are the hybrid HSE06's, with r²SCAN's beside them where those were obtained. The program is the DFT code, a plane-wave PAW code, at 420 eV, with one mean-value k-point in each supercell. In every functional the cell is held at the measured lattice, and the host's sites and the distances between them are r²SCAN's. At each charge r²SCAN relaxed many starts in the small cell (sites, bonds made or broken, spins and random moves), and the best of those in the main cell. HSE06 then relaxed the best few at the charges that might be stable, with further starts where a carrier might settle on one atom. Charged cells have Kumagai and Oba's correction (Phys. Rev. B 89, 195205), by our own code, with the static permittivity. Band edges are the perfect crystal's in the same functional, a hybrid's from a coarse mesh plus r²SCAN's change to a fine one, and they aren't shifted to the measured gap. As a check of the size, r²SCAN's lowest structures were relaxed again in the large cell. There is no spin–orbit coupling, dispersion term or vibrational energy. Each run's spin is collinear and fixed. Open shells with no net spin were tried only on dangling bonds in a covalent crystal, or where some moments had turned over by themselves. Holes on separate anions were mostly tried only with parallel spins, so their net spin is undecided.", "known_error": "Against 60 measured levels of pairs, most of them in Si and none a deep one in an oxide, this method's HSE06 missed by 0.09 eV on average and by at most 0.42, so close levels or spins may be in the wrong order, and 14 of the 60 came out metastable or at or beyond a band's edge. Against 18 measured binding energies HSE06 missed by 0.21 eV on average and by at most 0.74, nearly always binding too strongly. Other functionals' values weren't checked against measurements. Levels in wide-gap oxides and nitrides are probably less sure, since they move with the share of exact exchange. The large cell moved about 95% of r²SCAN's levels and bindings by 0.09 eV or less, though it tends to move a layered host's further. Searching 61 defects again, with three times the random moves, found a lower state in HSE06 for 5 of them, by 0.2 to 0.5 eV, and at 7 of 183 stable charges.", "definitions": "The two parts are nearest neighbours of their kinds of site, and an interstitial lies beside its partner or on an atom beside it. A binding energy is the separate parts' energy less the pair's, so it's positive where they attract. At a fixed charge the parts share it in the cheapest way that their counted states allow, which may leave a hole (h⁺) or an electron (e⁻) to the crystal. At a given Fermi level each has its own stable charge, and electrons come and go at that level. A neutral defect is the lowest of its neutral state and its charged ones with their carriers given to the crystal, at the band's edge or self-trapped. Each charge has the lowest sites, shape and spin that were found for it, so a level may join states on unlike sites. Levels are thermodynamic. Stable charges, structures and unlabelled values are HSE06's. A level at or just beyond an edge is of a localised state, and may lie inside the real gap, above all where HSE06's is too narrow. Another functional's values are for the same charges, from its own valence band, and may lie outside its own gap. They're left out where no such state was obtained in it, or its lowest isn't counted. A state isn't counted if a carrier has over 30% of its weight spread on the far half of the atoms, so shallow, hydrogen-like levels are missing, and such a donor or acceptor shows as charged across the gap. Nor is one in which the host breaks down at an extreme charge, by joining its anions with more holes than the parts bring or by further atoms leaving their sites, though most that have a milder charge's shape do count, as do most pairs with v_O at +2. Such states weren't searched in full. A state's energy is its cell's less the perfect cell's, with its electrons exchanged at the valence band's top and no reservoir for its atoms. Its nearest atoms are in Å from its middle. An atom's moment is the spin in its share of the cell, which can be a neighbour's dangling bond's. A small v is a vacancy.", "notes_with_values_in_HSE06_unless_they_name_another_method": ["Some of these results are doubtful; see the notes after them."], "band_gap_eV": {"HSE06": 1.45, "r2SCAN": 1.1}, "binding_energies": {"at_fixed_charge": [{"reaction": "P_Se(0) + v_W(0) + h⁺ → P_Se–v_W(+1)", "binding_eV": {"HSE06": 0.86}}, {"reaction": "P_Se(0) + v_W(0) → P_Se–v_W(0)", "binding_eV": {"HSE06": 0.84, "r2SCAN": 0.53, "r2SCAN_in_the_large_cell": 0.52}}, {"reaction": "P_Se(-1) + v_W(0) → P_Se–v_W(-1)", "binding_eV": {"HSE06": 0.61, "r2SCAN": 0.37, "r2SCAN_in_the_large_cell": 0.37}}, {"reaction": "P_Se(-1) + v_W(-1) → P_Se–v_W(-2)", "binding_eV": {"HSE06": 0.08, "r2SCAN": -0.11, "r2SCAN_in_the_large_cell": -0.06}}, {"reaction": "P_Se(-1) + v_W(-2) → P_Se–v_W(-3)", "binding_eV": {"HSE06": -0.38, "r2SCAN": -0.55, "r2SCAN_in_the_large_cell": -0.43}}], "by_fermi_level_in_HSE06": [{"fermi_level": "the valence band's top", "reaction": "P_Se(0) + v_W(0) → P_Se–v_W(+1) + e⁻", "binding_eV": {"HSE06": 0.86}}, {"fermi_level": "mid-gap", "reaction": "P_Se(-1) + v_W(-1) → P_Se–v_W(-1) + e⁻", "binding_eV": {"HSE06": 0.35}}, {"fermi_level": "the conduction band's bottom", "reaction": "P_Se(-1) + v_W(-3) → P_Se–v_W(-3) + e⁻", "binding_eV": {"HSE06": -0.44}}], "between_neutral_defects_in_HSE06": {"binding_eV": {"HSE06": 0.84}, "with_their_carriers_in_the_crystal": []}, "further_apart_in_r2SCAN": {"charge": -1, "about": "Some pairings beyond nearest neighbours, on the nearest pair's kinds of site, each relaxed once at its spin, with no search. A negative energy means that it's bound more strongly.", "pairings": [{"sites_apart_Å": 4.14, "energy_above_the_nearest_pair_eV": {"r2SCAN": 0.27}}, {"sites_apart_Å": 4.81, "energy_above_the_nearest_pair_eV": {"r2SCAN": 0.51}}, {"sites_apart_Å": 5.28, "energy_above_the_nearest_pair_eV": {"r2SCAN": 0.22}}, {"sites_apart_Å": 5.28, "energy_above_the_nearest_pair_eV": {"r2SCAN": 0.25}}]}}, "stable_charges_in_HSE06": [1, 0, -1, -2, -3], "charge_transition_levels": [{"transition": "(+1/0)", "above_valence_band_eV": {"HSE06": 0.02, "r2SCAN": -0.11, "r2SCAN_in_the_large_cell": -0.08}, "below_conduction_band_in_HSE06_eV": 1.43}, {"transition": "(0/-1)", "above_valence_band_eV": {"HSE06": 0.38, "r2SCAN": 0.23, "r2SCAN_in_the_large_cell": 0.22}, "below_conduction_band_in_HSE06_eV": 1.07}, {"transition": "(-1/-2)", "above_valence_band_eV": {"HSE06": 0.99, "r2SCAN": 0.8, "r2SCAN_in_the_large_cell": 0.74}, "below_conduction_band_in_HSE06_eV": 0.46}, {"transition": "(-2/-3)", "above_valence_band_eV": {"HSE06": 1.39, "r2SCAN": 1.18, "r2SCAN_in_the_large_cell": 1.06}, "below_conduction_band_in_HSE06_eV": 0.06}], "parts_alone": {"P_Se": {"stable_charges_in_HSE06": [0, -1], "charge_transition_levels": [{"transition": "(0/-1)", "above_valence_band_eV": {"HSE06": 0.15, "r2SCAN": 0.07, "r2SCAN_in_the_large_cell": 0.07}, "below_conduction_band_in_HSE06_eV": 1.3}]}, "v_W": {"stable_charges_in_HSE06": [0, -1, -2, -3], "charge_transition_levels": [{"transition": "(0/-1)", "above_valence_band_eV": {"HSE06": 0.46, "r2SCAN": 0.32, "r2SCAN_in_the_large_cell": 0.32}, "below_conduction_band_in_HSE06_eV": 0.99}, {"transition": "(-1/-2)", "above_valence_band_eV": {"HSE06": 0.92, "r2SCAN": 0.73, "r2SCAN_in_the_large_cell": 0.69}, "below_conduction_band_in_HSE06_eV": 0.52}, {"transition": "(-2/-3)", "above_valence_band_eV": {"HSE06": 1.39, "r2SCAN": 1.19, "r2SCAN_in_the_large_cell": 1.12}, "below_conduction_band_in_HSE06_eV": 0.05}], "levels_at_or_just_beyond_an_edge_in_HSE06": [{"transition": "(+1/0)", "above_valence_band_eV": {"HSE06": -0.01, "r2SCAN": -0.21, "r2SCAN_in_the_large_cell": -0.17}, "below_conduction_band_in_HSE06_eV": 1.45}]}}, "states": [{"method": "HSE06", "charge": 1, "stable_for_fermi_levels_eV": [0.0, 0.02], "net_spin_μB": 0, "structure": "One P lies 0.50 Å from a 3-fold site of Se, with 1 Se at 2.36 Å and 2 W at 2.41 to 2.43 Å. A 6-fold site of W is empty, 2.15 Å from the P.", "energy_eV": {"HSE06": 15106.659}, "of_which_Kumagai_Oba_correction_eV": -0.104, "nearest_atoms": ["P 0.77 0.46 0.59", "Se 0.69 0.36 -1.77", "Se -2.37 0.42 0.91", "W 1.00 2.54 -0.61", "W 2.71 -0.44 -0.57", "Se -0.82 -2.38 -2.16", "Se -0.72 -2.41 1.07", "Se -2.50 0.58 -2.32", "Se -0.77 3.27 1.00", "Se 2.51 -2.33 1.10", "W -4.10 -0.41 -0.59", "W -2.49 2.39 -0.70", "W 0.84 -3.39 -0.49", "W -2.39 -3.39 -0.60", "Se 2.56 3.36 1.11", "Se 4.21 0.52 1.14"], "next_state_found": {"method": "HSE06", "higher_by_eV": {"HSE06": 0.04}, "net_spin_μB": 2, "structure": "One P lies 0.60 Å from a 3-fold site of Se, with 1 Se at 2.35 Å and 2 W at 2.42 Å. A 6-fold site of W is empty, 2.04 Å from the P. Its largest moments, in μB, are 0.38 on Se, 0.36 on W, 0.35 on Se, 0.31 on W, 0.17 on Se and 0.14 on Se."}}, {"method": "HSE06", "charge": 0, "stable_for_fermi_levels_eV": [0.02, 0.38], "net_spin_μB": 1, "structure": "One P lies 0.53 Å from a 3-fold site of Se, with 1 Se at 2.35 Å and 2 W at 2.42 Å. A 6-fold site of W is empty, 2.09 Å from the P. Its largest moments, in μB, are 0.35 on W and 0.34 on W.", "energy_eV": {"HSE06": 15106.675}, "of_which_Kumagai_Oba_correction_eV": 0, "nearest_atoms": ["P -0.76 0.43 0.58", "Se -0.62 0.38 -1.76", "Se 0.76 -2.25 0.94", "W -2.67 -0.46 -0.59", "W -0.99 2.54 -0.58", "Se 2.45 0.61 1.05", "Se 2.51 0.57 -2.21", "Se 0.73 -2.44 -2.30", "Se -2.49 -2.32 1.06", "W 2.34 -3.33 -0.60", "Se 0.76 3.33 1.08", "W -0.90 -3.33 -0.63", "W 4.11 -0.35 -0.61", "W 2.52 2.46 -0.53", "Se -4.18 0.53 1.11", "Se -2.56 3.37 1.13"], "next_state_found": {"method": "HSE06", "higher_by_eV": {"HSE06": 0.04}, "net_spin_μB": 3, "structure": "One P lies 0.76 Å from a 3-fold site of Se, with 1 Se at 2.30 Å and 2 W at 2.42 to 2.44 Å. A 6-fold site of W is empty, 1.85 Å from the P. Its largest moments, in μB, are 0.49 on W, 0.43 on Se, 0.41 on W, 0.40 on Se, 0.34 on W and 0.33 on W."}}, {"method": "HSE06", "charge": -1, "stable_for_fermi_levels_eV": [0.38, 0.99], "net_spin_μB": 2, "structure": "One P lies 0.65 Å from a 3-fold site of Se, with 1 Se at 2.31 Å and 2 W at 2.43 to 2.44 Å. A 6-fold site of W is empty, 1.94 Å from the P. Its largest moments, in μB, are 0.41 on W, 0.40 on W, 0.35 on W and 0.35 on W.", "energy_eV": {"HSE06": 15107.052}, "of_which_Kumagai_Oba_correction_eV": 0.363, "nearest_atoms": ["P -0.70 0.40 0.54", "Se -0.68 0.40 -1.77", "W -0.97 2.56 -0.55", "W -2.71 -0.43 -0.55", "Se 0.68 -2.34 1.05", "Se 2.37 0.60 1.06", "Se 0.68 -2.41 -2.21", "Se 2.43 0.63 -2.20", "W 4.01 -0.29 -0.53", "W 2.27 -3.33 -0.54", "Se -2.55 -2.30 1.11", "Se 0.72 3.38 1.11", "W -0.96 -3.34 -0.56", "W 2.41 2.51 -0.55"], "next_state_found": {"method": "HSE06", "higher_by_eV": {"HSE06": 0.03}, "net_spin_μB": 0, "structure": "One P lies 0.64 Å from a 3-fold site of Se, with 1 Se at 2.31 Å and 2 W at 2.43 to 2.44 Å. A 6-fold site of W is empty, 1.95 Å from the P. Its largest moments, in μB, are 0.36 on W, -0.34 on W, -0.33 on W and 0.32 on W. With opposed moments it may be a broken-symmetry stand-in, in which case the true spin state and the gaps to other spins may differ."}}, {"method": "HSE06", "charge": -2, "stable_for_fermi_levels_eV": [0.99, 1.39], "net_spin_μB": 1, "structure": "One P lies 0.69 Å from a 3-fold site of Se, with 1 Se at 2.29 Å and 2 W at 2.44 Å. A 6-fold site of W is empty, 1.89 Å from the P. Its largest moments, in μB, are 0.38 on W and 0.36 on W.", "energy_eV": {"HSE06": 15108.041}, "of_which_Kumagai_Oba_correction_eV": 0.98, "nearest_atoms": ["P -0.67 0.40 0.53", "Se -0.68 0.39 -1.76", "W -0.91 2.57 -0.54", "Se 2.28 0.59 1.01", "W -2.71 -0.41 -0.54", "Se 0.65 -2.38 1.09", "Se 2.38 0.64 -2.19", "Se 0.65 -2.43 -2.19", "W 3.97 -0.26 -0.53", "Se -2.56 -2.29 1.12", "W 2.25 -3.34 -0.52", "W 2.33 2.55 -0.55", "Se 0.70 3.43 1.15", "W -0.98 -3.36 -0.54"], "next_state_found": {"method": "HSE06", "higher_by_eV": {"HSE06": 0.02}, "net_spin_μB": 3, "structure": "One P lies 0.58 Å from a 3-fold site of Se, with 1 Se at 2.31 Å and 2 W at 2.42 Å. A 6-fold site of W is empty, 2.02 Å from the P. Its largest moments, in μB, are 0.54 on W, 0.54 on W, 0.36 on W, 0.35 on W, 0.30 on W and 0.30 on W."}}, {"method": "HSE06", "charge": -3, "stable_for_fermi_levels_eV": [1.39, 1.45], "net_spin_μB": 0, "structure": "One P lies 0.80 Å from a 3-fold site of Se, with 1 Se at 2.25 Å and 2 W at 2.45 Å. A 6-fold site of W is empty, 1.77 Å from the P.", "energy_eV": {"HSE06": 15109.431}, "of_which_Kumagai_Oba_correction_eV": 1.847, "nearest_atoms": ["P 0.00 -0.73 0.49", "Se 0.00 -0.81 -1.76", "W 1.76 -2.12 -0.50", "W -1.76 -2.12 -0.50", "Se 1.69 1.64 1.06", "Se -1.69 1.65 1.07", "Se -1.76 1.71 -2.15", "Se 1.77 1.70 -2.16", "W 1.79 3.53 -0.49", "W -1.78 3.54 -0.48", "W -3.39 0.71 -0.51", "Se -3.30 -1.13 1.18", "W 3.40 0.69 -0.51", "Se 3.31 -1.16 1.18"], "next_state_found": {"method": "HSE06", "higher_by_eV": {"HSE06": 0.07}, "net_spin_μB": 2, "structure": "One P lies 0.57 Å from a 3-fold site of Se, with 1 Se at 2.27 Å and 2 W at 2.43 Å. A 6-fold site of W is empty, 2.04 Å from the P. Its largest moments, in μB, are 0.59 on W, 0.57 on W, 0.19 on W, 0.11 on Se and 0.11 on W."}}, {"method": "HSE06", "charge": -4, "stable_for_fermi_levels_eV": null, "net_spin_μB": 1, "structure": "One P lies 0.68 Å from a 3-fold site of Se, with 1 Se at 2.27 Å and 2 W at 2.43 to 2.44 Å. A 6-fold site of W is empty, 1.91 Å from the P. Its largest moments, in μB, are 0.31 on W, 0.31 on W, 0.13 on W and 0.11 on W.", "energy_eV": {"HSE06": 15111.382}, "of_which_Kumagai_Oba_correction_eV": 2.944}, {"method": "HSE06", "charge": -5, "stable_for_fermi_levels_eV": null, "net_spin_μB": 0, "structure": "One P lies 0.63 Å from a 3-fold site of Se, with 1 Se at 2.27 Å and 2 W at 2.43 Å. A 6-fold site of W is empty, 1.96 Å from the P.", "energy_eV": {"HSE06": 15113.756}, "of_which_Kumagai_Oba_correction_eV": 4.263}], "search": {"charges_tried": [-5, -4, -3, -2, -1, 0, 1, 2, 3], "r2SCAN_relaxations_in_the_small_cell": 385, "r2SCAN_relaxations_in_the_main_cell": 56, "HSE06_relaxations": 29}, "host_crystal": {"lattice": "measured (Schutte et al., Journal of Solid State Chemistry, 1987, doi:10.1016/0022-4596(87)90057-0), with the atoms relaxed in r²SCAN", "primitive_cell_Å": ["3.2820 0.0000 0.0000", "-1.6410 2.8423 0.0000", "0.0000 0.0000 12.9600"], "atoms_Å": ["W 0.0000 1.8949 3.2400", "W 1.6410 0.9474 9.7200", "Se 0.0000 1.8949 8.0526", "Se 1.6410 0.9474 4.9074", "Se 1.6410 0.9474 1.5726", "Se 0.0000 1.8949 11.3874"], "static_permittivity_in_r2SCAN_xx_yy_zz": [14.7, 14.7, 6.8], "supercells": {"small": {"atoms": 72, "nearest_image_Å": 11.4}, "main": {"atoms": 120, "nearest_image_Å": 13.1, "matrix": [[0, -4, 0], [1, 0, 1], [-5, -3, 0]], "k_point": [0.23, 0.27, 0.25]}, "large": {"atoms": 240, "nearest_image_Å": 18.3}}}, "notes_on_the_results": {"notes_with_values_in_HSE06_unless_they_name_another_method": ["P_Se–v_W(+1) is metastable: in r²SCAN the same atoms are 0.33 eV lower as another defect, which isn't counted and wasn't itself searched. There: One P lies 0.83 Å from a 6-fold site of W, with 5 Se at 2.39 to 2.70 Å and 2 W at 2.65 Å. A 3-fold site of Se is empty, 3.26 Å from the P. Its largest moments, in μB, are 0.58 on W, 0.58 on W, 0.10 on W and 0.10 on W.", "P_Se–v_W(+1) has another spin within 0.1 eV, so its spin is undecided.", "P_Se–v_W(0) is metastable: in r²SCAN the same atoms are 0.27 eV lower as another defect, which isn't counted and wasn't itself searched. There: One P lies 0.85 Å from a 6-fold site of W, with 5 Se at 2.38 to 2.70 Å and 2 W at 2.64 to 2.65 Å. A 3-fold site of Se is empty, 3.27 Å from the P. Its largest moments, in μB, are 0.33 on W and 0.33 on W.", "P_Se–v_W(0) is metastable: in HSE06 the same atoms are 0.12 eV lower as another defect, which isn't counted and wasn't itself searched. There: One P lies 0.90 Å from a 6-fold site of W, with 4 Se at 2.40 to 2.84 Å and 2 W at 2.44 to 2.81 Å. A 3-fold site of Se is empty, 1.99 Å from the P. Its largest moments, in μB, are 0.57 on W and 0.10 on Se.", "P_Se–v_W(0) has another spin within 0.1 eV, so its spin is undecided.", "P_Se–v_W(-1) has another spin within 0.1 eV, so its spin is undecided.", "P_Se–v_W(-2) has another spin within 0.1 eV, so its spin is undecided.", "P_Se–v_W(-3) has another spin within 0.1 eV, so its spin is undecided.", "P_Se–v_W(-3) moves, in r²SCAN, by -0.23 eV in the large cell, so its energy isn't converged with the size.", "P_Se–v_W(-3) fits a point charge poorly, so its correction may be off by 0.2 eV, by a rough estimate.", "In r²SCAN, at some Fermi levels, the atoms of P_Se–v_W are lower as another defect of charge 0, which isn't counted. There: One P lies 0.85 Å from a 6-fold site of W, with 5 Se at 2.38 to 2.70 Å and 2 W at 2.64 to 2.65 Å. A 3-fold site of Se is empty, 3.27 Å from the P. Its largest moments, in μB, are 0.33 on W and 0.33 on W.", "v_W(+1) has another spin within 0.1 eV, so its spin is undecided.", "v_W(0) has another spin within 0.1 eV, so its spin is undecided.", "v_W(-1) has another spin within 0.1 eV, so its spin is undecided.", "v_W(-2) has another spin within 0.1 eV, so its spin is undecided.", "v_W(-3) has another spin within 0.1 eV, so its spin is undecided."]}, "run_times": ["search of many r²SCAN relaxations, four at a time, in the small cell, 14 runs (71 to 72 atoms): 1,794 to 4,009 s each on 16 vCPUs (AMD EPYC).", "r²SCAN relaxation, in the main cell, 63 runs: 88 to 876 s each on 8 vCPUs (AMD EPYC, Intel Xeon).", "HSE06 band edges, in the primitive cell (6 atoms): 15 s on 32 vCPUs (AMD EPYC).", "r²SCAN band edges, in the primitive cell, 2 runs (6 atoms): 6 to 10 s each on 32 vCPUs (AMD EPYC).", "HSE06 relaxation, in the main cell, 30 runs: 8 to 75 s each on one H100.", "r²SCAN relaxation, in the large cell, 6 runs: 6 to 19 s each on one H100."]}